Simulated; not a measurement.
{"formula": "K3ScPu2O9", "space_group": "P-3m1", "property": "effective masses", "method": {"name": "r²SCAN without spin–orbit coupling or phonons, as the bare bands' conductivity masses, averaged over each edge's carriers at 300 K", "program": "The DFT code and BoltzTraP2 26.3.1"}, "notes": ["A carrier's mass is the harmonic mean over directions.", "The distance to the next band is the least at one k-point, among the states within 0.1 eV of the edge.", "The masses are averaged over magnetic domains.", "The moments are held in their order, which a real crystal may have lost at 300 K. Another order, even of nearly the same energy, can halve or double a heavy mass.", "In reality an actinide's 5f bands are much changed by spin–orbit coupling and by correlation, which are left out, so the figures for any edge that is made of them are only a rough guide.", "The remaining notes are on the crystal's structure and ground state.", "A partly filled 5f shell has several states in r²SCAN, and a calculation can end in one that is up to 0.1 eV per atom above the lowest, with another gap and another ranking of the magnetic orders.", "r²SCAN puts the filled 5f levels of plutonium too high and the empty ones too low, so the real gap may be much wider than r²SCAN's, as it was by 1.5 to 2 eV in our tests of three dioxides.", "With spin–orbit coupling a gap in r²SCAN is usually too narrow, so it needn't be nearer the real one than the gap without.", "r²SCAN can choose the wrong magnetic order, or give one to a crystal that really has none."], "caution": "Some of these results are doubtful; see the notes after them.", "values": {"electron_mass_mₑ": 9.7, "electron_masses_by_direction_mₑ": {"in the ab plane": 7.6, "along c": 22}, "electron_density_of_states_mass_mₑ": 11, "effective_density_of_conduction_states_at_300_K_per_cm3": 9e+20, "conduction_bottom_at": "Γ", "distance_to_the_next_conduction_band_of_its_spin_eV": 0.01, "hole_mass_mₑ": 5.2, "hole_masses_by_direction_mₑ": {"in the ab plane": 3.7, "along c": 24}, "hole_density_of_states_mass_mₑ": 5.2, "effective_density_of_valence_states_at_300_K_per_cm3": 3e+20, "valence_top_at": "M", "distance_to_the_next_valence_band_of_its_spin_eV": 0.85}, "structure": {"cell": {"a": 5.89, "c": 7.208}, "sites": [["K", "1a", 0, 0, 0], ["K", "2d", "1/3", "2/3", 0.3378], ["Sc", "1b", 0, 0, 0.5], ["Pu", "2d", "1/3", "2/3", 0.8257], ["O", "3e", 0.5, 0, 0], ["O", "6i", 0.1697, 0.8303, 0.6695]], "relaxed_in": "r²SCAN", "starting_structure": "a calculated one from the Alexandria database"}, "ground_state": {"method": "r²SCAN", "program": "dft", "energy_above_hull_meV_per_atom": 58, "magnetic_order": "antiferromagnetic"}, "notes_on_the_results": {"notes": ["HSE06 puts the conduction bottom at L, so the electrons' masses may differ from these.", "The gap of these bands, 0.63 eV, is well under HSE06's, 2.35, so their edges may be other states than the real ones, or have other shapes.", "The remaining notes are on the crystal's structure and ground state.", "The ground state's moments on plutonium are the spins alone, without the orbital moments that spin–orbit coupling brings. The real moments on plutonium, and their order, may be quite different, or they may vanish.", "A distortion to a lower symmetry strains the crystal by up to 0.6%, which is averaged out in the structure that is given."], "on_the_method": {"known_error": "We have no test on magnets or on bands as narrow as its electrons' and holes', whose masses depend strongly on the functional, and whose real carriers often hop as small polarons."}}, "run_times": {"this_property": ["r²SCAN single point with band energies, 4 runs (15 atoms, 180 k-points, spin-polarised): from 41 s (bands at 69 k-points) to 2.8 min (bands at 320 k-points) on 16 vCPUs, summing to 8.1 min.", "BoltzTraP2, band interpolation and Boltzmann transport (15 atoms, 6 bands, 329 irreducible k-points): 7 s on 4 vCPUs (AMD EPYC).", "Together these used 2.2 vCPU-hours."]}}